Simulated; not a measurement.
{"formula": "La4Ni3Rh", "space_group": "Pmm2", "property": "relaxed structure and formation energy", "method": {"name": "r²SCAN", "program": "dft", "known_error": "On alloys and other crystals with few anions or none in our tests, it missed measured formation enthalpies by 0.05 eV per atom and volumes by 1.5% on average. Its competing phases and elements may have used any of our builds. Put on one zero, their energies agreed within 0.13 meV per atom in nine of ten, but about one magnetic run in fifty ended in another state."}, "notes": ["A learned potential took the relaxation's first steps, and DFT finished it. No distortion of lower symmetry was looked for, except any that an order of spins or orbitals brings, so the crystal may be unstable against one.", "The hull is built from a list of measured and predicted phases of these elements, in the same method. Most of those were relaxed by a learned potential and then loosely by DFT, which in a few left the potential's cell as it was.", "In our tests the cohesive energies of 22 transition metals missed by 0.4 eV per atom on average, and a compound carries its elements' errors in proportion.", "The states at the Fermi level are averaged over about 0.1 eV.", "A label such as La1 counts that element's sites, in the structure's order.", "The formation energy is relative to double hcp La, ferromagnetic fcc Ni and fcc Rh.", "Our list of phases has no other structure of this formula, so none was compared."], "values": {"formation_energy_eV_per_atom": -0.397, "energy_above_hull_meV_per_atom": 6, "cohesive_energy_eV_per_atom": 4.79, "band_gap_eV": 0.0, "states_at_fermi_level_per_eV_per_atom": 0.7, "unenhanced_sommerfeld_coefficient_mJ_per_K2_per_mol_of_atoms": 1.66, "density_g_per_cm3": 7.54, "volume_Å3_per_atom": 22.97, "magnetic_order": "none", "dimensions_of_bonding": 3, "is_polar": true, "nearest_neighbours_Å": {"Ni–Ni": 2.65, "Ni–Rh": 2.86, "La–Ni": 2.95, "La–Rh": 2.95}, "neighbours": {"La1": "4 Rh at 2.95 Å, 3 Ni (2 at 3.09 and 1 at 3.25 Å) and 8 La (2 at 3.66, 4 at 3.85 and 2 at 3.87 Å)", "La2": "5 Ni (4 at 2.95 and 1 at 3.26 Å), 2 Rh at 3.10 Å and 8 La (2 at 3.66 and 6 at 3.87 Å)", "La3": "7 Ni (2 at 2.95, 4 at 2.98 and 1 at 3.11 Å) and 8 La (2 at 3.65 and 6 at 3.87 Å)", "La4": "6 Ni (2 at 2.97 and 4 at 2.99 Å), 1 Rh at 3.06 Å and 8 La (2 at 3.65, 4 at 3.85 and 2 at 3.87 Å)", "Ni1 and Ni2": "2 Ni at 2.65 Å (109° apart) and 7 La at 2.95 to 3.26 Å", "Ni3": "2 Rh at 2.86 Å and 7 La (4 at 2.95, 2 at 3.09 and 1 at 3.11 Å)", "Rh": "2 Ni at 2.86 Å and 7 La (4 at 2.95, 1 at 3.06 and 2 at 3.10 Å)"}, "shortest_distances_of_other_pairs_Å": {"Rh–Rh": 3.87}, "lowest_mixture_of_other_formulas": [{"formula": "LaNi", "space_group": "Cmcm", "share_of_atoms": 0.602, "formation_energy_eV_per_atom": -0.264, "structure_is_from": "the Materials Project"}, {"formula": "La4Rh3", "space_group": "I-43d", "share_of_atoms": 0.292, "formation_energy_eV_per_atom": -0.736, "structure_is_from": "the Materials Project"}, {"formula": "La7Ni16", "space_group": "I-42m", "share_of_atoms": 0.106, "formation_energy_eV_per_atom": -0.278, "structure_is_from": "the Materials Project"}], "energy_above_that_mixture_meV_per_atom": 6}, "structure": {"cell": {"a": 3.87, "b": 4.323, "c": 10.983}, "sites": [["La", "1a", 0, 0, 0], ["La", "1b", 0, 0.5, 0.2687], ["La", "1c", 0.5, 0, 0.5021], ["La", "1d", 0.5, 0.5, 0.7697], ["Ni", "1a", 0, 0, 0.7044], ["Ni", "1b", 0, 0.5, 0.5651], ["Ni", "1c", 0.5, 0, 0.2191], ["Rh", "1d", 0.5, 0.5, 0.0483]], "relaxed_in": "r²SCAN", "before_relaxation": {"source": "a calculated one from the Alexandria database", "space_group": "Pmm2", "cell": {"a": 3.904, "b": 4.324, "c": 11.037}, "sites": [["La", "1a", 0, 0, 0], ["La", "1b", 0, 0.5, 0.2699], ["La", "1c", 0.5, 0, 0.5021], ["La", "1d", 0.5, 0.5, 0.7714], ["Ni", "1a", 0, 0, 0.7071], ["Ni", "1b", 0, 0.5, 0.5631], ["Ni", "1c", 0.5, 0, 0.2207], ["Rh", "1d", 0.5, 0.5, 0.0478]]}}, "notes_on_the_results": {"notes": ["The relaxed crystal is itself among the listed phases, one from Alexandria.", "No lower state came from starting with parallel or opposed spins."]}, "run_times": {"relaxation_and_ground_state": ["The learned potential PET-OMat, first guess at the structure, which DFT may not use (8 atoms): 12 s on 4 vCPUs (AMD EPYC).", "r²SCAN single point, 13 runs (8 atoms): from 13 s (192 k-points, light settings) to 42 s (528 k-points) on 4 vCPUs, summing to 6.5 min.", "r²SCAN relaxation (8 atoms, 200 k-points, 6 steps): 18 s on 16 vCPUs (AMD EPYC).", "r²SCAN single point with band energies (8 atoms, 240 k-points, bands at 224 k-points): 21 s on 16 vCPUs (AMD EPYC).", "Together these used 37 vCPU-minutes."]}}